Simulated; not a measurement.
{"formula": "Mg", "space_group": "P6_3/mmc", "property": "orbital make-up of the electronic states", "method": {"name": "r²SCAN, with Löwdin's projections of the states", "program": "our DFT code", "known_error": "In our tests on 61 crystals, our DFT code and VASP agreed within 0.05 eV on a centre and 1 point on a share nine times in ten, but another choice of orbitals often changes a share by 10 to 60% of itself, and typically moves a centre by 0.1 eV, or by 0.3 for an early metal's d and 0.7 for a metal's p."}, "notes": ["Densities of states are of both spins, and are converged to about 5%, except beside narrow peaks and in dips. Those at the Fermi level are averaged over about 0.1 eV, so beside a steep edge they take in its tail."], "values": {"states_at_the_fermi_level_per_eV_per_atom": 0.37, "mean_states_per_eV_per_atom_in_ranges_from_the_fermi_level": {"−1.5 to 0 eV": 0.37, "−0.3 to 0 eV": 0.35, "0 to 0.3 eV": 0.35, "0 to 1.5 eV": 0.44}}, "structure": {"cell": {"a": 3.18, "c": 5.156}, "sites": [["Mg", "2c", "1/3", "2/3", 0.25]], "relaxed_in": "r²SCAN", "starting_structure": "a measured one from the Crystallography Open Database"}, "ground_state": {"method": "r²SCAN", "program": "our DFT code", "energy_above_hull_meV_per_atom": 0, "magnetic_order": "none"}, "notes_on_the_results": {"notes": ["This analysis names no shell of its elements.", "Within 1.5 eV of the Fermi level the density of states, per eV and atom and averaged over about 0.1 eV, is highest (0.50) at +0.90 eV. Within 1.5 eV of the Fermi level it is lowest (0.32) at −0.40 eV."]}, "run_times": {"this_property": ["Our DFT code, r²SCAN single point with density of states (2 atoms, 1,183 k-points, 7,488-point k-mesh for the density of states): 3 s on 4 vCPUs (AMD EPYC)."]}}